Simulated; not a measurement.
{"material": "CuAu(101) on La₂SiO₅(−101) (X1 oxyorthosilicate structure)", "family": "metal films on oxides and halides", "design": {"metal": "CuAu(101)", "substrate": "La2SiO5(-101)"}, "interface": "CuAu(101) on La₂SiO₅(−101) (X1 oxyorthosilicate structure)", "metal_structure": "L1₀", "model": "A clean film on a clean face, at 0 K. It is strained to a common cell with at least six of its atoms to a layer, and never to a smaller one or a multiple of that, even where the two lattices match, so it usually meets the face at many different sites. The work of adhesion is the work to part them, or twice the metal's surface energy if that is less. The contact angle follows from it by the Young–Dupré equation.", "method": "r²SCAN+rVV10 with PAW at 450 eV, in the DFT code. The learned potential PET-MAD searched for the face's reconstruction and the film's placing, and DFT relaxed the lowest that it found, with the ceramic's lower half held and the film's outer layers rigid. There is no dipole correction. Each material's crystal and surface energy, and an insulator's band edges, were calculated once beforehand, and aren't among this design's timed runs.", "check_against_measurements": {"summary": "The work of adhesion was compared with published wetting, mostly read at second hand (Harding 1970, Ogino 1973, Li 1992, Gladkikh 2015, and others). Nearly all is of liquid drops, whose works were divided by 0.78, the median ratio of the liquids' measured tensions to the calculated surface energies. On 46 pairs, changes were 0.73 J/m² off, against 0.84 for predicting none, but changes of substrate alone were no better than predicting none, and Fe, Co and Ni on silica came out about 1 J/m² too low. So the least change is supported only for a change of metal. A single contact angle, fitted to all pairs, does better, at 0.60. Pairs that reacted in the laboratory were left out, though some are allowed here, such as Ti on MgO. The angle was not scored, and the height and the barrier are unchecked. Three pairs that were found later, on Y₂O₃ and BaTiO₃, were missed by 0.4 to 0.6 J/m², and leave those figures nearly as they are. Only 16 of the listed crystals were compared, so the rest are unchecked, as are films of Sb, Bi and compounds.", "properties": {"work of adhesion": {"bar": "missed, with an error in a change of 0.73 J/m² where at most 0.45 was allowed, and 73% of signs right where 80% were needed", "least_change_taken_as_resolved": "0.8 J/m²"}}, "failed": {"a work of adhesion's change between two substrates": "an error in a change of 0.68 J/m², against a bar of 0.45 and 0.60 for predicting no change"}}, "warnings": ["The film is perfectly ordered, and none of its elements is let gather at a face. Its contact angle is only formal."], "work_of_adhesion_J_per_m2": 0.85, "work_to_part_J_per_m2": 0.85, "work_to_part_before_sides_relax_J_per_m2": 1.01, "work_to_part_by_PET_MAD_J_per_m2": 0.51, "given_back_as_sides_relax_J_per_m2": {"film": 0.06, "ceramic": 0.1}, "contact_angle_degrees": 113, "metal_surface_energy_J_per_m2": 1.41, "ceramic_surface_energy_mean_of_both_faces_J_per_m2": 0.92, "first_layer_above_highest_ceramic_atom_angstrom": 2.06, "first_layer_to_nearest_ceramic_atom": {"Au–O": {"least_angstrom": 2.34, "mean_angstrom": 3.12, "film_atoms": 11, "film_atoms_near_the_least": 2, "near_means_within_angstrom": 0.35}, "Au–La": {"least_angstrom": 3.12, "mean_angstrom": 3.59, "film_atoms": 11, "film_atoms_near_the_least": 3, "near_means_within_angstrom": 0.35}, "Au–Si": {"least_angstrom": 3.44, "mean_angstrom": 4.09, "film_atoms": 11, "film_atoms_near_the_least": 4, "near_means_within_angstrom": 0.35}, "Cu–O": {"least_angstrom": 1.98, "mean_angstrom": 2.88, "film_atoms": 11, "film_atoms_near_the_least": 4, "near_means_within_angstrom": 0.35}, "Cu–La": {"least_angstrom": 3.19, "mean_angstrom": 3.59, "film_atoms": 11, "film_atoms_near_the_least": 3, "near_means_within_angstrom": 0.35}, "Cu–Si": {"least_angstrom": 3.23, "mean_angstrom": 4.04, "film_atoms": 11, "film_atoms_near_the_least": 4, "near_means_within_angstrom": 0.35}}, "in_the_top_angstrom_of_a_cell_of_the_bare_face": "5 O and 2 La", "area_angstrom2": 144.9, "film_principal_strains": [0.0209, -0.0007], "angle_as_laid_between_film_shortest_in_plane_bond_and_face_shortest_repeat_degrees": 40.9, "k_mesh": [3, 2, 1], "electron_barrier_with_HSE06_edges_eV": 3.3, "ceramic_HSE06_gap_on_its_mesh_eV": 6.28, "barrier_range_over_the_middle_atoms_eV": 0.8, "barrier_definition": "The bulk's HSE06 conduction edge, lined up on the electrostatic potential at the slab's middle atoms, less the slab's r²SCAN+rVV10 Fermi level. The range is the span of those atoms' line-ups. That span is between single sites of a thin, relaxed slab, and isn't the mean's error. In 173 test designs the innermost atoms alone moved the mean by at most about 0.25 eV.", "bulk_HSE06_and_r2SCAN_edges_seconds_on_16_CPUs": 377, "crystals": ["La₂SiO₅ is indexed in P21/c, with a = 9.288 Å, b = 7.463 Å, c = 7.031 Å, β = 108.5°, as DFT relaxed it. It started from the Materials Project's entry mp-5152, which PET-MAD relaxed first.", "CuAu is indexed in P4/mmm, with a = 2.845 Å, c = 3.533 Å, as DFT relaxed it. It started from the Crystallography Open Database's entry 9004223, which PET-MAD relaxed first."], "structure_relaxed_by_PET_MAD": {"cell_angstrom": [[-9.705, 0.0, 0.0], [0.0, -14.926, 0.0], [0.0, 0.0, 31.519]], "elements": ["O", "O", "O", "O", "O", "O", "O", "O", "O", "O", "La", "La", "La", "La", "Si", "Si", "Si", "Si", "La", "La", "La", "La", "O", "O", "O", "O", "O", "O", "O", "O", "O", "O", "O", "O", "O", "O", "O", "O", "O", "O", "O", "O", "La", "La", "La", "La", "Si", "Si", "Si", "Si", "La", "La", "La", "La", "O", "O", "O", "O", "O", "O", "O", "O", "O", "O", "O", "O", "O", "O", "O", "O", "O", "O", "O", "O", "La", "La", "La", "La", "Si", "Si", "Si", "Si", "La", "La", "La", "La", "O", "O", "O", "O", "O", "O", "O", "O", "O", "O", "O", "O", "O", "O", "O", "O", "O", "O", "O", "O", "La", "La", "La", "La", "Si", "Si", "Si", "Si", "La", "La", "La", "La", "O", "O", "O", "O", "O", "O", "O", "O", "O", "O", "Cu", "Cu", "Cu", "Cu", "Cu", "Cu", "Cu", "Cu", "Cu", "Cu", "Cu", "Au", "Au", "Au", "Au", "Au", "Au", "Au", "Au", "Au", "Au", "Au", "Cu", "Cu", "Cu", "Cu", "Cu", "Cu", "Cu", "Cu", "Cu", "Cu", "Cu", "Au", "Au", "Au", "Au", "Au", "Au", "Au", "Au", "Au", "Au", "Au", "Cu", "Cu", "Cu", "Cu", "Cu", "Cu", "Cu", "Cu", "Cu", "Cu", "Cu", "Au", "Au", "Au", "Au", "Au", "Au", "Au", "Au", "Au", "Au", "Au", "Cu", "Cu", "Cu", "Cu", "Cu", "Cu", "Cu", "Cu", "Cu", "Cu", "Cu", "Au", "Au", "Au", "Au", "Au", "Au", "Au", "Au", "Au", "Au", "Au"], "positions_angstrom": [[-1.15, -6.846, 5.5], [-1.15, -14.309, 5.5], [-4.599, -3.569, 5.762], [-4.599, -11.032, 5.762], [-7.136, -4.725, 5.928], [-7.136, -12.188, 5.928], [-2.465, -1.864, 6.047], [-2.465, -9.327, 6.047], [-7.154, -0.92, 6.165], [-7.154, -8.383, 6.165], [-2.511, -4.778, 6.361], [-2.511, -12.241, 6.361], [-8.574, -6.558, 6.425], [-8.574, -14.021, 6.425], [-1.699, -0.537, 6.542], [-1.699, -8.0, 6.542], [-5.698, -4.396, 6.633], [-5.698, -11.859, 6.633], [-8.412, -2.763, 6.858], [-8.412, -10.226, 6.858], [-4.842, -1.312, 6.825], [-4.842, -8.775, 6.825], [-0.263, -4.585, 7.126], [-0.263, -12.048, 7.126], [-4.922, -5.688, 7.206], [-4.922, -13.15, 7.206], [-0.341, -0.945, 7.402], [-0.341, -8.408, 7.402], [-2.771, -7.141, 7.454], [-2.771, -14.604, 7.454], [-6.142, -3.252, 7.765], [-6.142, -10.715, 7.765], [-2.663, -4.26, 8.635], [-2.663, -11.723, 8.635], [-6.057, -0.319, 8.937], [-6.057, -7.782, 8.937], [-8.469, -6.477, 8.927], [-8.469, -13.94, 8.927], [-3.936, -1.86, 9.116], [-3.936, -9.323, 9.116], [-8.627, -2.799, 9.195], [-8.627, -10.262, 9.195], [-3.975, -6.371, 9.443], [-3.975, -13.834, 9.443], [-0.358, -4.665, 9.576], [-0.358, -12.128, 9.576], [-3.194, -3.145, 9.734], [-3.194, -10.608, 9.734], [-7.126, -6.886, 9.789], [-7.126, -14.349, 9.789], [-0.274, -0.926, 9.946], [-0.274, -8.388, 9.946], [-6.35, -2.574, 10.086], [-6.35, -10.037, 10.086], [-1.666, -6.518, 10.34], [-1.666, -13.981, 10.34], [-6.379, -5.594, 10.385], [-6.379, -13.058, 10.385], [-1.83, -2.76, 10.556], [-1.83, -10.223, 10.556], [-4.241, -4.008, 10.637], [-4.241, -11.471, 10.637], [-7.688, -0.508, 10.896], [-7.688, -7.971, 10.896], [-4.096, -6.979, 11.815], [-4.087, -14.392, 11.866], [-7.582, -3.484, 12.095], [-7.607, -10.806, 12.065], [-0.299, -4.712, 12.122], [-0.225, -12.17, 12.234], [-5.358, -1.873, 12.336], [-5.395, -9.344, 12.319], [-0.45, -0.977, 12.373], [-0.454, -8.393, 12.376], [-5.473, -4.888, 12.649], [-5.405, -12.297, 12.695], [-1.852, -6.521, 12.772], [-1.776, -13.987, 12.843], [-4.661, -0.56, 12.958], [-4.675, -8.048, 12.929], [-8.653, -4.355, 12.974], [-8.584, -11.679, 13.031], [-1.806, -2.798, 13.154], [-1.765, -10.244, 13.199], [-7.864, -1.152, 13.279], [-7.875, -8.495, 13.245], [-3.238, -4.678, 13.538], [-3.112, -12.148, 13.602], [-7.941, -5.663, 13.573], [-7.704, -12.848, 13.674], [-3.312, -0.92, 13.84], [-3.353, -8.435, 13.819], [-5.768, -7.146, 13.74], [-5.785, -14.651, 13.793], [-9.214, -3.258, 14.063], [-9.16, -10.583, 14.122], [-5.774, -4.284, 14.973], [-5.479, -11.517, 14.995], [-8.977, -0.031, 15.022], [-9.095, -7.745, 15.274], [-1.804, -6.478, 15.328], [-1.641, -13.847, 15.523], [-7.133, -1.946, 15.549], [-6.876, -9.143, 15.5], [-1.901, -2.917, 15.55], [-1.842, -10.209, 15.631], [-6.915, -6.318, 15.92], [-6.867, -13.648, 15.9], [-3.424, -4.678, 15.936], [-3.297, -12.121, 16.053], [-6.17, -3.116, 16.077], [-6.132, -10.456, 16.07], [-0.427, -6.813, 16.133], [-0.269, -14.451, 16.194], [-3.169, -0.894, 16.37], [-3.256, -8.348, 16.38], [-9.374, -2.969, 16.418], [-9.309, -9.966, 16.446], [-4.706, -6.576, 16.461], [-4.583, -13.979, 16.414], [-9.352, -5.472, 16.549], [-9.108, -13.434, 17.112], [-4.714, -2.637, 16.59], [-4.849, -10.084, 17.025], [-7.046, -4.001, 17.148], [-7.294, -11.361, 16.772], [-0.779, -0.852, 17.002], [-0.92, -7.897, 17.276], [-7.025, -4.001, 19.176], [-2.658, -2.759, 19.434], [-7.974, -16.276, 19.424], [-6.137, -6.8, 19.371], [-1.809, -5.358, 19.41], [-5.225, -9.556, 19.124], [-10.552, -8.107, 19.274], [-4.458, -12.256, 19.438], [-9.753, -10.839, 19.461], [-3.61, -14.827, 19.46], [-8.913, -13.49, 19.13], [-8.712, -6.082, 19.379], [-4.363, -4.734, 19.362], [-9.715, -3.393, 19.479], [-7.838, -8.794, 19.328], [-3.511, -7.436, 19.438], [-7.046, -11.516, 19.385], [-2.597, -10.168, 19.338], [-6.228, -14.243, 19.324], [-1.846, -12.84, 19.295], [-5.216, -16.89, 19.374], [-10.631, -15.582, 19.428], [-8.882, -4.658, 21.616], [-4.499, -3.25, 21.585], [-9.788, -16.786, 21.616], [-8.014, -7.324, 21.58], [-3.625, -5.959, 21.624], [-7.149, -10.06, 21.581], [-2.708, -8.702, 21.591], [-6.253, -12.744, 21.563], [-1.834, -11.396, 21.589], [-5.402, -15.464, 21.587], [-10.678, -14.095, 21.558], [-6.25, -5.277, 21.537], [-1.825, -3.94, 21.656], [-7.144, -2.61, 21.551], [-5.381, -8.035, 21.569], [-10.668, -6.666, 21.549], [-4.496, -10.689, 21.555], [-9.768, -9.335, 21.58], [-3.598, -13.406, 21.653], [-8.912, -12.108, 21.562], [-2.74, -16.143, 21.606], [-8.039, -14.763, 21.554], [-6.302, -3.804, 23.803], [-1.891, -2.448, 23.803], [-7.185, -16.016, 23.803], [-5.42, -6.518, 23.803], [-10.714, -5.161, 23.803], [-4.538, -9.232, 23.803], [-9.832, -7.875, 23.803], [-3.656, -11.946, 23.803], [-8.949, -10.589, 23.803], [-2.774, -14.66, 23.803], [-8.067, -13.303, 23.803], [-8.067, -5.84, 23.803], [-3.656, -4.483, 23.803], [-8.949, -3.126, 23.803], [-7.185, -8.554, 23.803], [-2.774, -7.197, 23.803], [-6.302, -11.267, 23.803], [-1.891, -9.91, 23.803], [-5.42, -13.981, 23.803], [-10.714, -12.624, 23.803], [-4.538, -16.695, 23.803], [-9.832, -15.338, 23.803], [-8.038, -4.338, 26.019], [-3.627, -2.981, 26.019], [-8.92, -16.55, 26.019], [-7.156, -7.052, 26.019], [-2.745, -5.695, 26.019], [-6.274, -9.766, 26.019], [-1.862, -8.409, 26.019], [-5.391, -12.48, 26.019], [-10.685, -11.123, 26.019], [-4.509, -15.193, 26.019], [-9.803, -13.836, 26.019], [-5.391, -5.017, 26.019], [-10.685, -3.66, 26.019], [-6.274, -2.303, 26.019], [-4.509, -7.73, 26.019], [-9.803, -6.374, 26.019], [-3.627, -10.444, 26.019], [-8.92, -9.087, 26.019], [-2.745, -13.158, 26.019], [-8.038, -11.801, 26.019], [-1.862, -15.872, 26.019], [-7.156, -14.515, 26.019]]}, "structure_relaxed_by_DFT": {"cell_angstrom": [[-9.705, 0.0, 0.0], [0.0, -14.926, 0.0], [0.0, 0.0, 31.519]], "elements": ["O", "O", "O", "O", "O", "O", "O", "O", "O", "O", "La", "La", "La", "La", "Si", "Si", "Si", "Si", "La", "La", "La", "La", "O", "O", "O", "O", "O", "O", "O", "O", "O", "O", "O", "O", "O", "O", "O", "O", "O", "O", "O", "O", "La", "La", "La", "La", "Si", "Si", "Si", "Si", "La", "La", "La", "La", "O", "O", "O", "O", "O", "O", "O", "O", "O", "O", "O", "O", "O", "O", "O", "O", "O", "O", "O", "O", "La", "La", "La", "La", "Si", "Si", "Si", "Si", "La", "La", "La", "La", "O", "O", "O", "O", "O", "O", "O", "O", "O", "O", "O", "O", "O", "O", "O", "O", "O", "O", "O", "O", "La", "La", "La", "La", "Si", "Si", "Si", "Si", "La", "La", "La", "La", "O", "O", "O", "O", "O", "O", "O", "O", "O", "O", "Cu", "Cu", "Cu", "Cu", "Cu", "Cu", "Cu", "Cu", "Cu", "Cu", "Cu", "Au", "Au", "Au", "Au", "Au", "Au", "Au", "Au", "Au", "Au", "Au", "Cu", "Cu", "Cu", "Cu", "Cu", "Cu", "Cu", "Cu", "Cu", "Cu", "Cu", "Au", "Au", "Au", "Au", "Au", "Au", "Au", "Au", "Au", "Au", "Au", "Cu", "Cu", "Cu", "Cu", "Cu", "Cu", "Cu", "Cu", "Cu", "Cu", "Cu", "Au", "Au", "Au", "Au", "Au", "Au", "Au", "Au", "Au", "Au", "Au", "Cu", "Cu", "Cu", "Cu", "Cu", "Cu", "Cu", "Cu", "Cu", "Cu", "Cu", "Au", "Au", "Au", "Au", "Au", "Au", "Au", "Au", "Au", "Au", "Au"], "positions_angstrom": [[-1.15, -6.846, 5.5], [-1.15, -14.309, 5.5], [-4.599, -3.569, 5.762], [-4.599, -11.032, 5.762], [-7.136, -4.725, 5.928], [-7.136, -12.188, 5.928], [-2.465, -1.864, 6.047], [-2.465, -9.327, 6.047], [-7.154, -0.92, 6.165], [-7.154, -8.383, 6.165], [-2.511, -4.778, 6.361], [-2.511, -12.241, 6.361], [-8.574, -6.558, 6.425], [-8.574, -14.021, 6.425], [-1.699, -0.537, 6.542], [-1.699, -8.0, 6.542], [-5.698, -4.396, 6.633], [-5.698, -11.859, 6.633], [-8.412, -2.763, 6.858], [-8.412, -10.226, 6.858], [-4.842, -1.312, 6.825], [-4.842, -8.775, 6.825], [-0.263, -4.585, 7.126], [-0.263, -12.048, 7.126], [-4.922, -5.688, 7.206], [-4.922, -13.15, 7.206], [-0.341, -0.945, 7.402], [-0.341, -8.408, 7.402], [-2.771, -7.141, 7.454], [-2.771, -14.604, 7.454], [-6.142, -3.252, 7.765], [-6.142, -10.715, 7.765], [-2.663, -4.26, 8.635], [-2.663, -11.723, 8.635], [-6.057, -0.319, 8.937], [-6.057, -7.782, 8.937], [-8.469, -6.477, 8.927], [-8.469, -13.94, 8.927], [-3.936, -1.86, 9.116], [-3.936, -9.323, 9.116], [-8.627, -2.799, 9.195], [-8.627, -10.262, 9.195], [-3.975, -6.371, 9.443], [-3.975, -13.834, 9.443], [-0.358, -4.665, 9.576], [-0.358, -12.128, 9.576], [-3.194, -3.145, 9.734], [-3.194, -10.608, 9.734], [-7.126, -6.886, 9.789], [-7.126, -14.349, 9.789], [-0.274, -0.926, 9.946], [-0.274, -8.388, 9.946], [-6.35, -2.574, 10.086], [-6.35, -10.037, 10.086], [-1.666, -6.518, 10.34], [-1.666, -13.981, 10.34], [-6.379, -5.594, 10.385], [-6.379, -13.058, 10.385], [-1.83, -2.76, 10.556], [-1.83, -10.223, 10.556], [-4.241, -4.008, 10.637], [-4.241, -11.471, 10.637], [-7.688, -0.508, 10.896], [-7.688, -7.971, 10.896], [-4.103, -7.006, 11.815], [-4.098, -14.41, 11.866], [-7.576, -3.5, 12.095], [-7.598, -10.84, 12.071], [-0.299, -4.735, 12.121], [-0.235, -12.184, 12.224], [-5.39, -1.891, 12.351], [-5.423, -9.367, 12.345], [-0.453, -0.972, 12.373], [-0.453, -8.398, 12.379], [-5.477, -4.913, 12.628], [-5.42, -12.32, 12.675], [-1.861, -6.539, 12.752], [-1.794, -14.001, 12.814], [-4.67, -0.582, 12.954], [-4.679, -8.073, 12.931], [-8.648, -4.376, 12.967], [-8.588, -11.711, 13.024], [-1.79, -2.82, 13.122], [-1.752, -10.263, 13.164], [-7.857, -1.17, 13.265], [-7.864, -8.522, 13.23], [-3.232, -4.681, 13.53], [-3.126, -12.146, 13.599], [-7.928, -5.682, 13.569], [-7.728, -12.9, 13.667], [-3.314, -0.952, 13.827], [-3.352, -8.465, 13.816], [-5.76, -7.163, 13.755], [-5.78, -14.664, 13.806], [-9.21, -3.272, 14.054], [-9.156, -10.608, 14.116], [-5.768, -4.294, 14.961], [-5.512, -11.539, 15.003], [-8.98, -0.1, 15.06], [-9.084, -7.742, 15.277], [-1.806, -6.49, 15.305], [-1.641, -13.849, 15.505], [-7.122, -1.955, 15.55], [-6.89, -9.151, 15.518], [-1.895, -2.929, 15.547], [-1.837, -10.232, 15.622], [-6.912, -6.326, 15.895], [-6.873, -13.664, 15.892], [-3.431, -4.683, 15.896], [-3.31, -12.117, 16.013], [-6.165, -3.132, 16.069], [-6.145, -10.467, 16.079], [-0.429, -6.812, 16.119], [-0.28, -14.458, 16.194], [-3.186, -0.905, 16.32], [-3.252, -8.359, 16.341], [-9.368, -2.954, 16.388], [-9.31, -9.96, 16.414], [-4.708, -6.592, 16.48], [-4.59, -13.992, 16.436], [-9.371, -5.469, 16.562], [-9.113, -13.432, 17.097], [-4.714, -2.654, 16.604], [-4.85, -10.097, 17.024], [-7.048, -4.021, 17.133], [-7.303, -11.365, 16.806], [-0.815, -0.84, 17.036], [-0.936, -7.897, 17.258], [-7.04, -3.99, 19.125], [-2.679, -2.794, 19.395], [-8.006, -16.294, 19.382], [-6.152, -6.833, 19.307], [-1.821, -5.352, 19.36], [-5.229, -9.552, 19.07], [-10.558, -8.109, 19.228], [-4.504, -12.28, 19.39], [-9.794, -10.866, 19.434], [-3.649, -14.826, 19.415], [-8.933, -13.5, 19.092], [-8.721, -6.085, 19.335], [-4.389, -4.76, 19.337], [-9.717, -3.399, 19.456], [-7.868, -8.804, 19.306], [-3.499, -7.437, 19.426], [-7.074, -11.52, 19.315], [-2.608, -10.171, 19.311], [-6.255, -14.265, 19.292], [-1.872, -12.85, 19.276], [-5.228, -16.906, 19.334], [-10.671, -15.597, 19.367], [-8.925, -4.687, 21.572], [-4.527, -3.265, 21.535], [-9.816, -16.774, 21.552], [-8.044, -7.321, 21.534], [-3.67, -5.969, 21.583], [-7.182, -10.09, 21.528], [-2.74, -8.725, 21.55], [-6.267, -12.744, 21.495], [-1.849, -11.397, 21.542], [-5.425, -15.476, 21.536], [-10.694, -14.114, 21.499], [-6.282, -5.291, 21.458], [-1.833, -3.944, 21.594], [-7.169, -2.627, 21.488], [-5.413, -8.058, 21.493], [-10.705, -6.678, 21.479], [-4.518, -10.701, 21.485], [-9.778, -9.337, 21.519], [-3.604, -13.41, 21.588], [-8.926, -12.126, 21.5], [-2.764, -16.151, 21.526], [-8.048, -14.77, 21.493], [-6.268, -3.79, 23.712], [-1.857, -2.433, 23.712], [-7.15, -16.002, 23.712], [-5.386, -6.503, 23.712], [-10.679, -5.146, 23.712], [-4.503, -9.217, 23.712], [-9.797, -7.86, 23.712], [-3.621, -11.931, 23.712], [-8.915, -10.574, 23.712], [-2.739, -14.645, 23.712], [-8.032, -13.288, 23.712], [-8.032, -5.825, 23.712], [-3.621, -4.468, 23.712], [-8.915, -3.111, 23.712], [-7.15, -8.539, 23.712], [-2.739, -7.182, 23.712], [-6.268, -11.252, 23.712], [-1.857, -9.896, 23.712], [-5.386, -13.966, 23.712], [-10.679, -12.609, 23.712], [-4.503, -16.68, 23.712], [-9.797, -15.323, 23.712], [-8.004, -4.323, 25.928], [-3.592, -2.966, 25.928], [-8.886, -16.535, 25.928], [-7.121, -7.037, 25.928], [-2.71, -5.68, 25.928], [-6.239, -9.751, 25.928], [-1.828, -8.394, 25.928], [-5.357, -12.465, 25.928], [-10.65, -11.108, 25.928], [-4.474, -15.178, 25.928], [-9.768, -13.822, 25.928], [-5.357, -5.002, 25.928], [-10.65, -3.645, 25.928], [-6.239, -2.288, 25.928], [-4.474, -7.716, 25.928], [-9.768, -6.359, 25.928], [-3.592, -10.429, 25.928], [-8.886, -9.072, 25.928], [-2.71, -13.143, 25.928], [-8.004, -11.786, 25.928], [-1.828, -15.857, 25.928], [-7.121, -14.5, 25.928]]}, "run_times": ["search of a film's placings with PET-MAD (216 atoms): 169 s on 16 vCPUs (Intel Xeon).", "r²SCAN+rVV10 relaxation of a slab, 5 runs (88 to 216 atoms): 198 to 1,753 s each on 16 vCPUs (AMD EPYC, Intel Xeon).", "r²SCAN+rVV10 levels of a slab (216 atoms): 467 s on 16 vCPUs (Intel Xeon)."]}